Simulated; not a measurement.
{"formula": "GdPdP", "space_group": "P6_3/mmc", "property": "magnetic moments under pressure", "method": {"name": "r²SCAN, from cells of slightly less and more volume with the shape and atoms relaxed, at 0 K", "program": "dft", "known_error": "In our tests of r²SCAN on three strongly magnetic metals, the net moment's fall with pressure was within 12% of the measured one in two of them, but three times too small in YFe₂, and in 29 crystals whose d ln m/d ln V was 1 or more, another meta-GGA found no magnetic order in half, and typically differed by a factor of two in the rest."}, "notes": ["The remaining notes are on the crystal's structure and ground state.", "r²SCAN can choose the wrong magnetic order in a metal."], "caution": "The crystal's structure or ground state is in some doubt; see the notes after the results.", "structure": {"cell": {"a": 4.168, "c": 7.653}, "sites": [["Gd", "2a", 0, 0, 0], ["Pd", "2c", "1/3", "2/3", 0.25], ["P", "2d", "1/3", "2/3", 0.75]], "relaxed_in": "r²SCAN", "starting_structure": "a calculated one from the Materials Project"}, "values": {"log_moment_slope_with_log_volume": 0.07, "hydrostatic_bulk_modulus_GPa": 116}, "ground_state": {"method": "r²SCAN", "program": "dft", "energy_above_hull_meV_per_atom": 0, "magnetic_order": "ferromagnetic"}, "notes_on_the_results": {"notes": ["With 2% less and more volume (steps of 0.02 in ln V), and the shape and atoms relaxed, in the same magnetic order, the pressure changes by +2.41 and −2.22 GPa, which is a bulk modulus of 116 GPa. Each 1% of volume changes a by 0.22% and c by 0.55%.", "The integral of the spin density's size, which is 2.44 μB per atom, changes by −0.14% when squeezed and by +0.14% when stretched, so d ln m/d ln V is 0.07. The net moment changes by −0.004 and +0.005 μB per formula unit.", "The remaining notes are on the crystal's structure and ground state.", "Learned potentials relaxed some other structures of this formula and put them higher, and DFT didn't calculate them, so one may still be lower."]}, "run_times": {"this_property": ["r²SCAN relaxation in a fixed cell, 5 runs (6 atoms, 1,008 k-points, spin-polarised, 1 step): 8 to 12 s each on 16 vCPUs (AMD EPYC), summing to 48 s."]}}